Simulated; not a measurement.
{"formula": "YScPdPt", "space_group": "Amm2", "property": "plasma frequency and Fermi velocity", "method": {"name": "r²SCAN", "program": "The DFT code and BoltzTraP2 26.3.1", "known_error": "In our tests on 28 metals, its plasma frequencies missed the measured ones by 13% in the median and were mostly too high, most of all in the magnets Fe and FeSn, at 1.7 and 2.6 times the measured."}, "notes": ["BoltzTraP2 interpolated the bands from 430 irreducible k-points. The sums over the Fermi surface are at 300 K, without spin–orbit coupling. The plasma frequency is Drude's, unscreened. All electrons are taken to have one mean free path λ, which isn't calculated. Correlations that make electrons heavier are left out."], "structure": {"cell": {"a": 4.512, "b": 3.592, "c": 10.084}, "sites": [["Y", "2a", 0, 0, 0], ["Sc", "2b", 0.5, 0, 0.2751], ["Pd", "2a", 0, 0, 0.7286], ["Pt", "2b", 0.5, 0, 0.5558]], "relaxed_in": "r²SCAN", "starting_structure": "a calculated one from the Alexandria database"}, "values": {"plasma_frequency_eV": 4.29, "rms_fermi_velocity_1e5_m_per_s": 4.78, "resistivity_times_mean_free_path_1e-16_ohm_m2": 13.6, "lowest_plasma_frequency_eV": 3.26, "highest_plasma_frequency_eV": 4.9, "resistivity_times_mean_free_path_along_best_axis_1e-16_ohm_m2": 11.2, "resistivity_times_mean_free_path_along_worst_axis_1e-16_ohm_m2": 23.3}, "ground_state": {"method": "r²SCAN", "program": "dft", "energy_above_hull_meV_per_atom": 47, "magnetic_order": "none"}, "notes_on_the_results": {"notes": ["The plasma frequency is 4.90 eV along a, 4.54 along b and 3.26 along c, with a root mean square of 4.29. On their own k-mesh, these sums have 0.63 states per eV and atom at the Fermi level.", "The resistivity times λ is 11.2 × 10⁻¹⁶ Ω m² along a, 11.4 along b and 23.3 along c, with a harmonic mean of 13.6."]}, "run_times": {"this_property": ["r²SCAN single point with band energies, 3 runs (4 atoms, 576 k-points): from 20 s (bands at 168 k-points) to 25 s (bands at 430 k-points) on 4 vCPUs (AMD EPYC), summing to 69 s.", "BoltzTraP2, band interpolation and Boltzmann transport, 2 runs (4 atoms, 3 bands): 5 s (168 irreducible k-points) and 5 s (430 irreducible k-points) on 4 vCPUs (AMD EPYC).", "Together these used 5.3 vCPU-minutes."]}}